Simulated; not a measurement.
{"formula": "CsGdCdSe3", "space_group": "Cmcm", "property": "relaxed structure and ground state", "method": {"name": "BEEF-vdW", "program": "VASP 6.6.1", "in_general": "The crystal is relaxed with density functional theory in VASP, a plane-wave PAW code, using BEEF-vdW, a nonlocal van der Waals functional that was trained on molecules, solids and surfaces, with spin. DFT starts from a learned potential's guess (PET-MAD or PET-OMat) where that lies near the starting structure, and from the starting structure too where the guess goes far. A few collinear magnetic orders are tried wherever a moment survives, and the relaxation keeps the starting symmetry unless such an order lowers it. All this is at 0 K, for perfectly ordered crystals, without zero-point energy, spin–orbit coupling or a Hubbard U. VASP gives the energies, forces and stresses, and our own optimiser moves the atoms and the cell, with the stress corrected for the finite cutoff."}, "values": {"volume_Å3_per_atom": 34.11, "density_g_per_cm3": 5.19, "formation_energy_eV_per_atom": -1.409, "band_gap_eV": 1.25, "least_direct_gap_eV": 1.25, "magnetic_order": "antiferromagnetic", "net_spin_moment_μB_per_formula_unit": 0.0, "largest_atomic_spin_moment_μB": 6.88}, "structure": {"cell": {"a": 4.382, "b": 16.402, "c": 11.39}, "sites": [["Cs", "4c", 0, 0.2568, 0.25], ["Gd", "4a", 0, 0, 0], ["Cd", "4c", 0, 0.5399, 0.25], ["Se", "4c", 0, 0.9404, 0.25], ["Se", "8f", 0, 0.3823, 0.547]], "relaxed_in": "BEEF-vdW", "starting_structure": "a measured one from the Crystallography Open Database", "before_relaxation": {"space_group": "Cmcm", "cell": {"a": 4.278, "b": 15.832, "c": 11.155}, "sites": [["Cs", "4c", 0, 0.2577, 0.25], ["Gd", "4a", 0, 0, 0], ["Cd", "4c", 0, 0.5417, 0.25], ["Se", "4c", 0, 0.9404, 0.25], ["Se", "8f", 0, 0.3786, 0.5471]]}}, "measured": ["Measured at 153 K: a = 4.278 Å, b = 15.832 Å and c = 11.155 Å (Mitchell et al., Inorganic Chemistry, 2003; COD 4313792). The relaxed volume is 8.3% larger. In the measured cell, the relaxed fractional coordinates put every atom within 0.06 Å of its measured place."], "notes_on_the_results": {"notes": ["Relaxed CsGdCdSe₃: space group Cmcm, 12 atoms in the primitive cell, 34.11 Å³ per atom, 5.19 g/cm³", "Neighbours: Cs has 8 Se (2 at 3.72, 4 at 3.92 and 2 at 3.96 Å). Gd has 6 Se (4 at 2.97 and 2 at 3.01 Å) [GdSe₆ octahedron, angles 85 to 95°]. Cd has 4 Se (2 at 2.64 and 2 at 2.73 Å) [CdSe₄ tetrahedron, angles 107 to 122°]. Se1 has 2 Cd at 2.73 Å (107° apart), 2 Gd at 3.01 Å and 2 Cs at 3.72 Å. Se2 has 1 Cd at 2.64 Å, 2 Gd at 2.97 Å and 3 Cs (2 at 3.92 and 1 at 3.96 Å). The shortest Gd–Cd distance is 3.65 Å.", "Formation energy: −1.409 eV per atom, from bcc Cs (space group Im-3m), hcp Gd (space group P6_3/mmc, antiferromagnetic in BEEF-vdW, unlike the real metal), hcp Cd (space group P6_3/mmc) and trigonal Se (space group P3_121).", "Magnetism: antiferromagnetic, with no net moment. Spins are opposed in all of the Gd–Gd pairs at 4.38 Å and in all at 5.70 Å. The spins form alternating (112) layers, 3.4 Å apart. The pairs that Se bridges at over 140° are Gd–Se–Gd at 5.70 Å (142°), all opposed. The moments within atomic spheres, whose radii are about 0.4 of each atom's shortest bond and so grow with it, are Gd ±6.88 μB.", "This is the lowest state found from nine collinear starts. On the structure relaxed from parallel spins, rougher runs with fewer k-points give the states these energies in meV per Gd, by the share of Gd–Gd pairs that are opposed: this order (all at 4.38 Å, all at 5.70 Å and half at 8.49 Å), −5.1; all at 4.38 Å, half at 5.70 Å and half at 8.49 Å, −4.7; all at 4.38 Å, none at 5.70 Å and half at 8.49 Å, −3.8; none at 4.38 Å, all at 5.70 Å and all at 8.49 Å, −2.0; parallel, 0. With the full k-points, and relaxed only where that promised a gain, this state lies 4.7 meV per Gd below parallel spins. This order promised next to none, so its structure is the one to which the parallel start relaxed. The list leaves out further states, from −1.6 up.", "Band gap (BEEF-vdW): 1.25 eV, direct. That is in the zone of the magnetic cell, which is twice as large as the crystal's primitive cell and folds its bands."]}, "run_times": {"this_calculation": ["VASP, BEEF-vdW single point, 7 runs (12 atoms, spin-polarised): from 75 s (12 k-points, light settings) to 11 min (80 k-points) on 16 vCPUs, summing to 25 min.", "VASP, BEEF-vdW single point, 8 runs (24 atoms, spin-polarised): from 2.0 min (6 k-points, light settings) to 11 min (40 k-points) on 32 vCPUs, summing to 31 min.", "The learned potential PET-OMat, finite-difference Hessian to precondition DFT's relaxation (12 atoms): 11 s on 4 vCPUs (Intel Xeon).", "VASP, BEEF-vdW relaxation (12 atoms, 20 k-points, spin-polarised, 3 steps): 15 min on 16 vCPUs (AMD EPYC).", "VASP, BEEF-vdW single point with band energies (24 atoms, 40 k-points, bands at 102 k-points, spin-polarised): 59 min on 32 vCPUs (Intel Xeon).", "Together these used 59 vCPU-hours."]}}